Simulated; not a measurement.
{"formula": "TlSrIO6", "space_group": "P312", "property": "effective masses", "method": {"name": "r²SCAN without spin–orbit coupling or phonons, as the bare bands' conductivity masses, averaged over each edge's carriers at 300 K", "program": "The DFT code and BoltzTraP2 26.3.1", "known_error": "We have no test on bands as narrow as its holes', whose masses depend strongly on the functional, and whose real carriers often hop as small polarons, while in our tests the electrons' masses of 12 semiconductors were 8% off HSE06's."}, "notes": ["A carrier's mass is the harmonic mean over directions.", "The distance to the next band is the least at one k-point, among the states within 0.1 eV of the edge.", "Coordinates of k are in the reciprocal axes of the conventional cell.", "The remaining notes are on the crystal's structure and ground state.", "The gap in r²SCAN is typically 20 to 30% too narrow, by our tests."], "caution": "The crystal's structure or ground state is in some doubt; see the notes after the results.", "values": {"electron_mass_mₑ": 0.46, "electron_masses_by_direction_mₑ": {"in the ab plane": 0.41, "along c": 0.59}, "electron_density_of_states_mass_mₑ": 0.45, "effective_density_of_conduction_states_at_300_K_per_cm3": 7.7e+18, "conduction_bottom_at": "Γ", "distance_to_the_next_conduction_band_eV": 2.47, "hole_mass_mₑ": 10, "hole_masses_by_direction_mₑ": {"in the ab plane": 8.0, "along c": 21}, "hole_density_of_states_mass_mₑ": 16, "effective_density_of_valence_states_at_300_K_per_cm3": 1.7e+21, "valence_top_at": "near k = (0.34, 0.32, 0.07)", "distance_to_the_next_valence_band_eV": 0.0}, "structure": {"cell": {"a": 5.529, "c": 5.213}, "sites": [["Tl", "1a", 0, 0, 0], ["Sr", "1d", "1/3", "2/3", 0.5], ["I", "1e", "2/3", "1/3", 0], ["O", "6l", 0.3821, 0.0592, 0.7906]], "relaxed_in": "r²SCAN", "starting_structure": "a calculated one from the Alexandria database"}, "ground_state": {"method": "r²SCAN", "program": "dft", "energy_above_hull_meV_per_atom": 8, "magnetic_order": "none"}, "notes_on_the_results": {"notes": ["The remaining notes are on the crystal's structure and ground state.", "The crystal lies 8 meV per atom above another structure of this formula, one built by analogy with a form of SrInIO₆, in space group P-31c."]}, "run_times": {"this_property": ["r²SCAN single point with band energies, 3 runs (9 atoms, 80 k-points): from 6 s (bands at 1 k-point) to 9 s (bands at 69 k-points) on 4 vCPUs, summing to 24 s.", "r²SCAN single point with band energies, 3 runs (9 atoms, 80 k-points): from 6 s (bands at 273 k-points) to 11 s (bands at 320 k-points) on 16 vCPUs, summing to 26 s.", "BoltzTraP2, band interpolation and Boltzmann transport (9 atoms, 4 bands, 367 irreducible k-points): 7 s on 4 vCPUs (AMD EPYC).", "Together these used 9.0 vCPU-minutes."]}}